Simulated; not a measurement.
{"material": "amorphous La₀.₈Nb₀.₂O₁.₇ on GaN", "family": "amorphous insulators on GaN and silicon carbide", "design": {"channel": "GaN", "host": "La", "guest": "Nb", "share": 0.2, "nitrogen": 0}, "what": "one cell of amorphous La₀.₈Nb₀.₂O₁.₇", "formula": "La27Nb7O58", "method": "Quenched from the melt with the learned potential PET-MAD, which also gave the vibrations, and relaxed with its cell in r²SCAN (our DFT code). The gap with vibrations is from one snapshot, so its difference from the gap at rest is noisy. A gap is at Γ. It passes over one filled level for every 20 anions, and up to as many empty ones that are spread over fewer than ten atoms. The optical permittivity is from r²SCAN in VASP.", "check_against_measurements": {"summary": "Barriers for holes were compared with 18 photoemission values from three groups, mostly of simple oxides on GaN. A change of insulator within one group's values was 0.63 eV off, against 1.03 eV for predicting no change, but among the metal oxides alone it was hardly better than predicting no change. Barriers for electrons failed the same check (1.6 eV off, no better than no change), and oxynitrides, the interface's own dipole and the other properties are unchecked.", "properties": {"barrier for holes": {"bar": "missed, with an error in a change of 0.63 eV, where 0.5 was allowed and predicting no change gives 1.03", "least_change_taken_as_resolved": "0.65 eV"}}, "failed": {"barrier for electrons": "an error in a change of 1.63 eV, against a bar of 0.50 and 1.60 for predicting no change"}}, "known_limit": "Against 12 measured cases on GaN and SiC, ten of this method's conduction edges were within about 0.8 eV, as often high as low. MgO's was about 3 eV too low, and that of an oxide of Al and Ti 1.5 eV too high. So a change in the barrier for electrons between insulators was no better than predicting none.", "caveats": ["By our own rule, a cell is partly crystallised if its cations' strongest Bragg peak is over half a perfect crystal's. Glassy ones have 0.15 to 0.4 of it, and some lie between.", "The hybrid's gaps of these glasses can miss those of real films by about 2 eV either way. Silica's is 9.9 eV against a measured 8.9 (Afanas'ev and Stesmans, 2000), and MgO's barriers on GaN are 2.3 eV for holes and 0.1 for electrons, against a measured 1.2 and 2.8 (Supardan and colleagues, 2019)."], "quench_ps": 13.8, "partly_crystallised": false, "density_g_cm3": 5.811, "optical_permittivity_zz": 4.181, "gap_ev": {"r2scan": 3.93, "hse06": 4.934, "dielectric_dependent_pbe0": 5.597, "dielectric_dependent_pbe0_with_vibrations": 5.333}, "cations": {"La": {"anions_around": 6.852, "median_bond_angstrom": 2.492}, "Nb": {"anions_around": 5.143, "median_bond_angstrom": 1.923}}, "largest_force_left_ev_angstrom": 0.043, "structure_from_learned_potential": {"lattice_angstrom": [[11.504, 0.0, 0.0], [0.0, 11.504, 0.0], [0.0, 0.0, 11.504]], "sites_fractional": [["La", 0.8036, 0.986, 0.2346], ["La", 0.7679, 0.2821, 0.1379], ["O", 0.0868, 0.3105, 0.759], ["O", 0.5576, 0.0578, 0.5831], ["La", 0.5902, 0.7925, 0.3771], ["O", 0.0911, 0.9446, 0.8067], ["Nb", 0.4307, 0.958, 0.5479], ["O", 0.5611, 0.1082, 0.8689], ["La", 0.7543, 0.4706, 0.6509], ["Nb", 0.9856, 0.2702, 0.6207], ["O", 0.7225, 0.6422, 0.4841], ["O", 0.3602, 0.325, 0.8569], ["La", 0.4536, 0.1934, 0.724], ["O", 0.8427, 0.6112, 0.7825], ["O", 0.0951, 0.8822, 0.0258], ["O", 0.1909, 0.756, 0.6617], ["O", 0.9468, 0.8496, 0.6072], ["La", 0.649, 0.9505, 0.9408], ["O", 0.5125, 0.5642, 0.3642], ["O", 0.6707, 0.8292, 0.757], ["Nb", 0.1712, 0.6011, 0.6321], ["O", 0.3108, 0.7028, 0.2375], ["O", 0.1107, 0.3066, 0.5187], ["O", 0.6027, 0.8988, 0.1676], ["O", 0.4251, 0.3074, 0.5428], ["O", 0.3193, 0.5555, 0.6948], ["O", 0.9943, 0.0603, 0.1723], ["O", 0.2533, 0.1462, 0.7497], ["O", 0.9624, 0.1123, 0.6033], ["O", 0.8526, 0.554, 0.3119], ["La", 0.9611, 0.4272, 0.8994], ["La", 0.7855, 0.9586, 0.6313], ["Nb", 0.7166, 0.6946, 0.8393], ["La", 0.7372, 0.2208, 0.8614], ["La", 0.142, 0.9274, 0.2121], ["La", 0.125, 0.9603, 0.6197], ["O", 0.9154, 0.8078, 0.2428], ["O", 0.4683, 0.7951, 0.5498], ["O", 0.2274, 0.3663, 0.2712], ["Nb", 0.2074, 0.6682, 0.3544], ["O", 0.9493, 0.3372, 0.211], ["La", 0.0305, 0.7499, 0.8526], ["La", 0.4469, 0.4097, 0.2171], ["O", 0.8675, 0.3233, 0.7359], ["O", 0.9367, 0.2372, 0.9742], ["O", 0.0732, 0.5592, 0.7497], ["O", 0.7563, 0.4089, 0.9596], ["O", 0.2786, 0.5768, 0.4716], ["O", 0.1008, 0.5991, 0.2559], ["La", 0.4501, 0.0565, 0.2023], ["La", 0.1111, 0.2399, 0.1421], ["O", 0.0061, 0.6067, 0.0028], ["O", 0.5506, 0.319, 0.0741], ["O", 0.0594, 0.5968, 0.5023], ["O", 0.8869, 0.3544, 0.5174], ["O", 0.1851, 0.1397, 0.9728], ["O", 0.1549, 0.3838, 0.9821], ["O", 0.649, 0.6492, 0.9823], ["O", 0.4606, 0.2272, 0.3171], ["La", 0.9122, 0.7395, 0.4361], ["O", 0.1405, 0.8085, 0.4002], ["O", 0.8273, 0.7936, 0.9384], ["La", 0.846, 0.6682, 0.1217], ["La", 0.5475, 0.4487, 0.925], ["Nb", 0.2117, 0.2603, 0.8604], ["O", 0.2907, 0.0357, 0.5105], ["O", 0.809, 0.0373, 0.8124], ["O", 0.7623, 0.0816, 0.0516], ["O", 0.6638, 0.6562, 0.2341], ["O", 0.7571, 0.8914, 0.43], ["La", 0.9644, 0.0389, 0.9594], ["O", 0.3687, 0.9357, 0.705], ["La", 0.4787, 0.7419, 0.0985], ["O", 0.5982, 0.5977, 0.7533], ["La", 0.2775, 0.2265, 0.4174], ["O", 0.658, 0.3899, 0.2789], ["O", 0.2427, 0.7204, 0.9091], ["O", 0.6446, 0.4276, 0.4945], ["O", 0.2449, 0.1039, 0.2513], ["La", 0.4108, 0.7397, 0.757], ["La", 0.6176, 0.2327, 0.4383], ["Nb", 0.6881, 0.5346, 0.3532], ["La", 0.2695, 0.9399, 0.9233], ["O", 0.472, 0.8324, 0.9223], ["La", 0.4595, 0.5008, 0.5534], ["O", 0.7206, 0.1515, 0.299], ["O", 0.4134, 0.5435, 0.0595], ["O", 0.3379, 0.9189, 0.1136], ["O", 0.6094, 0.3389, 0.742], ["La", 0.2054, 0.5799, 0.0523], ["O", 0.4707, 0.9581, 0.3796], ["La", 0.019, 0.4312, 0.366]]}, "structure_after_r2scan": {"lattice_angstrom": [[11.046, -0.319, -0.016], [-0.319, 11.716, 0.182], [-0.016, 0.182, 11.778]], "sites_fractional": [["La", 0.7934, 0.9853, 0.2345], ["La", 0.7561, 0.2791, 0.1341], ["O", 0.0939, 0.3101, 0.7564], ["O", 0.5755, 0.0656, 0.5863], ["La", 0.5755, 0.7801, 0.3806], ["O", 0.0866, 0.9381, 0.8103], ["Nb", 0.4434, 0.9615, 0.5494], ["O", 0.5467, 0.105, 0.8678], ["La", 0.7613, 0.477, 0.6524], ["Nb", 0.9915, 0.2777, 0.6141], ["O", 0.7266, 0.6401, 0.4833], ["O", 0.3655, 0.3217, 0.8482], ["La", 0.4477, 0.1877, 0.7164], ["O", 0.84, 0.6221, 0.7844], ["O", 0.092, 0.878, 0.024], ["O", 0.1855, 0.7519, 0.6657], ["O", 0.9486, 0.8576, 0.5986], ["La", 0.6435, 0.9514, 0.9328], ["O", 0.509, 0.5465, 0.3744], ["O", 0.6624, 0.8278, 0.7574], ["Nb", 0.1646, 0.6011, 0.6282], ["O", 0.3636, 0.7374, 0.2834], ["O", 0.124, 0.3289, 0.5208], ["O", 0.6058, 0.8882, 0.1722], ["O", 0.424, 0.2985, 0.5405], ["O", 0.3131, 0.556, 0.6969], ["O", 0.9888, 0.0557, 0.163], ["O", 0.2455, 0.1372, 0.761], ["O", 0.9729, 0.1212, 0.5949], ["O", 0.8602, 0.5631, 0.3093], ["La", 0.9624, 0.422, 0.8959], ["La", 0.7861, 0.958, 0.6259], ["Nb", 0.7113, 0.6974, 0.8408], ["La", 0.7354, 0.2183, 0.8533], ["La", 0.1374, 0.9246, 0.2048], ["La", 0.1342, 0.9645, 0.6307], ["O", 0.9161, 0.8146, 0.2386], ["O", 0.4752, 0.802, 0.558], ["O", 0.2211, 0.3608, 0.2698], ["Nb", 0.2278, 0.6838, 0.3637], ["O", 0.9469, 0.3304, 0.2151], ["La", 0.0318, 0.7432, 0.853], ["La", 0.4443, 0.4107, 0.2225], ["O", 0.8695, 0.3271, 0.7274], ["O", 0.9368, 0.233, 0.9673], ["O", 0.0543, 0.5488, 0.7363], ["O", 0.7515, 0.3982, 0.9542], ["O", 0.2868, 0.5892, 0.4822], ["O", 0.141, 0.6082, 0.2504], ["La", 0.4595, 0.0608, 0.2112], ["La", 0.1058, 0.2344, 0.1408], ["O", 0.9957, 0.5961, 0.0052], ["O", 0.5402, 0.3177, 0.0822], ["O", 0.0603, 0.6023, 0.4915], ["O", 0.8882, 0.3517, 0.5104], ["O", 0.1823, 0.1361, 0.9763], ["O", 0.16, 0.3773, 0.9789], ["O", 0.6463, 0.6451, 0.9842], ["O", 0.4543, 0.2295, 0.3204], ["La", 0.9154, 0.7488, 0.4325], ["O", 0.147, 0.8149, 0.3948], ["O", 0.8278, 0.8003, 0.9355], ["La", 0.8418, 0.6755, 0.1214], ["La", 0.5425, 0.4431, 0.9267], ["Nb", 0.2097, 0.2567, 0.8622], ["O", 0.3032, 0.045, 0.5181], ["O", 0.8046, 0.0409, 0.805], ["O", 0.7497, 0.0803, 0.0477], ["O", 0.6574, 0.6506, 0.238], ["O", 0.755, 0.8913, 0.4268], ["La", 0.9614, 0.031, 0.9555], ["O", 0.3679, 0.9357, 0.7031], ["La", 0.4776, 0.7416, 0.099], ["O", 0.5896, 0.5964, 0.7597], ["La", 0.2689, 0.2189, 0.4141], ["O", 0.6669, 0.3906, 0.2818], ["O", 0.2374, 0.7117, 0.9132], ["O", 0.6524, 0.4259, 0.4974], ["O", 0.2393, 0.1014, 0.2527], ["La", 0.4074, 0.7403, 0.7557], ["La", 0.6217, 0.2371, 0.4349], ["Nb", 0.6909, 0.5333, 0.3582], ["La", 0.2762, 0.9472, 0.9238], ["O", 0.466, 0.83, 0.9224], ["La", 0.4563, 0.4869, 0.5649], ["O", 0.6864, 0.1414, 0.2828], ["O", 0.4099, 0.5417, 0.0679], ["O", 0.3419, 0.9284, 0.1091], ["O", 0.6068, 0.3444, 0.7399], ["La", 0.2008, 0.5677, 0.0497], ["O", 0.4783, 0.9608, 0.3883], ["La", 0.0269, 0.438, 0.3578]]}, "run_times": ["r²SCAN and HSE06 on the channel's crystal in our DFT code (4 atoms): 11 s on 16 vCPUs (Intel Xeon).", "melt, quench and vibrations of the glass with PET-MAD, 6 runs (92 atoms): 1,123 to 1,785 s each on 4 vCPUs (AMD EPYC, Intel Xeon).", "r²SCAN relaxation of the glass in our DFT code, 6 runs (92 atoms): 192 to 1,268 s each on 16 vCPUs (AMD EPYC, Intel Xeon).", "levels of the glass in our DFT code, once with HSE06 and twice with dielectric-dependent PBE0, 6 runs (92 atoms): 231 to 415 s each on 16 vCPUs (AMD EPYC, Intel Xeon).", "melt and quench of the insulator on the channel with PET-MAD, 10 runs (274 atoms): 575 to 4,287 s each on 16 vCPUs (AMD EPYC, Intel Xeon).", "r²SCAN relaxation of the stack in our DFT code, 10 runs (364 atoms): 432 to 1,181 s each on 16 vCPUs (AMD EPYC, Intel Xeon)."]}